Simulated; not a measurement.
{"formula": "Sc6FeAs2", "space_group": "P-62m", "property": "magnetic ground state among collinear orders", "method": {"name": "r²SCAN", "program": "dft", "known_error": "On metals of V to Ni other than oxides and halides in our tests, it told rightly whether a magnet has a net moment or is an antiferromagnet in 82 of 96, made strong magnets' net moments 14% too large on average, and gave moments to 13 of 22 that have no magnetic order. Its competing phases and elements may have used one too. Put on one zero, their energies agreed within 0.13 meV per atom in nine of ten, but about one magnetic run in fifty ended in another state."}, "notes": ["The moments are spins alone, and a site's is that within a sphere whose radius is about 0.4 of its atom's shortest bond.", "A label such as Sc1 counts that element's sites, in the structure's order.", "The polarisation is averaged over about 0.1 eV.", "Moments that are too large can reverse the polarisation's sign, as they do in iron.", "r²SCAN puts the magnetic metals Cr, Fe and Co too low in energy beside many of their compounds, so one that has been made can seem unstable, most of all where that element is among its competing phases.", "In our tests r²SCAN made most magnetic metals' net moments too large, a few by over half. A weak moment can be several times too large, and even a large one may not be real."], "caution": "Some of these results are doubtful; see the notes after them.", "values": {"magnetic_order": "ferromagnetic", "kind_of_order_is_decided_in_this_method": true, "net_moment_μB_per_formula_unit": 0.57, "magnetisation_T": 0.037, "site_moments_μB": {"Sc1": -0.07, "Sc2": -0.22, "Fe": 2.25}, "spin_polarisation_at_fermi_level_percent": 38, "list_of_orders": [{"order": "parallel spins", "energy_meV_per_magnetic_atom": 0}, {"order": "spins opposed in none of the Fe–Fe pairs at 3.88 Å and 2/3 at 7.32 Å", "energy_meV_per_magnetic_atom": 12.5}, {"order": "spins opposed in half of the Fe–Fe pairs at 3.88 Å and none at 7.32 Å", "energy_meV_per_magnetic_atom": 32}, {"order": "spins opposed in all of the Fe–Fe pairs at 3.88 Å and none at 7.32 Å", "energy_meV_per_magnetic_atom": 50}]}, "structure": {"cell": {"a": 7.317, "c": 3.876}, "sites": [["Sc", "3f", 0.4022, 0, 0], ["Sc", "3g", 0.7546, 0, 0.5], ["Fe", "1a", 0, 0, 0], ["As", "2d", "1/3", "2/3", 0.5]], "relaxed_in": "r²SCAN", "starting_structure": "a calculated one, made by putting other elements into a structure from the Materials Project or the Crystallography Open Database and relaxing it with the learned potential PET-OMat"}, "ground_state": {"method": "r²SCAN", "program": "dft", "energy_above_hull_meV_per_atom": 23}, "notes_on_the_results": {"notes": ["By their coarse meshes of k-points, the list's energies can be several meV off.", "This is the lowest state found from ten collinear starts. The list's distances and energies, per Fe, are from rougher runs with fewer k-points, on the structure relaxed from parallel spins. With the two compared states relaxed and with the full k-points, the best other state lies 8.7 meV per Fe higher. The list leaves out further states, from +59 up."]}}